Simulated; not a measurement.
{"formula": "NaCO2Cl", "space_group": "C2/m", "property": "refractive index and optical absorption", "method": {"name": "r²SCAN by independent particles, moved to HSE06's gap, without excitons, local fields, phonons or spin–orbit coupling", "program": "dft", "known_error": "In our tests on 54 crystals with direct gaps over 1.2 eV, it missed the refractive index measured below the gap by 3% on average, while Abbe numbers were about a quarter too high, and absorption near the edge was often only half the measured."}, "notes": ["Local fields, which are strong in a molecule or a molecular ion, would lower the index most along its bonds, and can halve the birefringence, though they hardly changed a carbonate's.", "The onsets share the error of HSE06's gap. In our tests on 19 crystals other than halides to which it gave over 6 eV, HSE06 missed the measured gap, mostly an edge of absorption, by 0.65 eV on average, and was usually too narrow.", "The remaining notes are on the crystal's structure and ground state.", "The gap in r²SCAN is typically 20 to 30% too narrow, by our tests."], "values": {"refractive_index_at_long_wavelengths": 1.52, "electronic_permittivity": 2.3, "refractive_index_at_589_nm": 1.53, "refractive_index_at_589_nm_by_polarisation": {"along b": 1.45, "at 55° from c": 1.45, "at 31° from a": 1.68}, "birefringence_at_long_wavelengths": 0.223, "birefringence_at_589_nm": 0.231, "abbe_number": 52, "onset_of_direct_absorption_at_1_per_μm_eV": 6.15, "onset_above_band_gap_eV": 0.1, "onset_of_direct_absorption_at_10_per_μm_eV": 7.21, "direct_absorption_at_589_nm_per_μm": 0, "efficiency_of_an_ideal_solar_cell_0.5_μm_thick_by_direct_absorption_percent": 0.0}, "structure": {"cell": {"a": 5.437, "b": 5.514, "c": 6.716, "beta": 113.91}, "sites": [["Na", "2a", 0, 0, 0], ["C", "2c", 0, 0, 0.5], ["O", "4i", 0.1358, 0, 0.4041], ["Cl", "2b", 0, 0.5, 0]], "relaxed_in": "r²SCAN", "starting_structure": "a calculated one from the Alexandria database"}, "ground_state": {"method": "r²SCAN", "program": "dft", "energy_above_hull_meV_per_atom": 39, "magnetic_order": "none"}, "notes_on_the_results": {"notes": ["Every transition is moved up by 0.79 eV, which makes the least direct gap 6.09 eV, as in HSE06. The band gap in HSE06 is 6.05 eV, and without phonons nothing is absorbed between the two.", "The transition across r²SCAN's least direct gap, at Γ, is allowed: its Kane energy 2|p|²/m is 1.61 eV, as a mean over polarisations. That is summed over the 2 transitions within about 0.03 eV of the lowest.", "Some polarisation reaches 1 per μm at 6.11 eV, and at 6.41 eV all of them do, a spread of 0.29 eV. The first polarisation lies along b and the last at 12° from c, 90° apart.", "Up to 13 eV, the mean ε₂, smoothed by 0.1 eV, has peaks of 0.87 at 7.5 eV, 9.7 at 10.3 eV, 2.4 at 11.3 eV and 2.2 at 12.1 eV."]}, "run_times": {"this_property": ["HSE06 single point with band energies (5 atoms, 60 k-points, bands at 3 k-points): 6 s on 16 vCPUs (Intel Xeon).", "r²SCAN single point with independent-particle optics (5 atoms, 200 k-points, 100-point k-mesh for the optics, 35 bands, k·p interpolation between the k-points): 15 s on 4 vCPUs (Intel Xeon).", "r²SCAN single point with independent-particle optics (5 atoms, 200 k-points, 1 k-point for the optics, 12 empty bands): 6 s on 4 vCPUs (Intel Xeon).", "Together these used 3.0 vCPU-minutes."]}}